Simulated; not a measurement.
{"material": "amorphous Hf₄₆La₂₃Ti₂₂Si₉ oxide", "family": "amorphous high-κ oxides", "design": {"base": "Hf", "second": "Ti", "second_percent": 22, "third": "Si", "third_percent": 9, "fourth": "La", "fourth_percent": 23, "nitrogen": 0}, "nominal_atomic_percent": {"Hf": 15.94, "La": 7.97, "O": 65.34, "Si": 3.12, "Ti": 7.63}, "method": "One cell of this glass, which learned potentials quenched from the melt and DFT then relaxed. One cell's values scatter about the glass's. Springs kept the hot anions from pairing. So fast a quench leaves more disorder than a real glass has, and the composition may really crystallise or unmix. VASP then calculated the cells in r²SCAN+rVV10 at one k-point, without spin. A cell counts as relaxed if no force is over 0.15 eV/Å. A learned potential proposes how the ions follow a strain or a field, and directions in which it slides are pinned. That can leave one cell's modulus a fifth too high. The moduli are Voigt's averages, an upper bound. Neighbours are counted within 1.32 times the cation's usual distance to its three nearest anions, and their means are over the cations. The mean bond length averages each kind of bond's median. The formation energy is from the elements' crystals and molecules, whose runs had their own cutoff and k-meshes, with no correction. The electrons' responses are plain r²SCAN's. The spectrum is of independent electrons on a finer mesh, with the empty bands raised by HSE06's shift. Tauc's line is fitted where α is 30,000 to 200,000 per cm, and no gap is given where it ends well below the cells' lowest transitions. The index is at 633 nm, from ε∞ in a finite field, with that spectrum's dispersion.", "check_against_measurements": {"summary": "Against measurements on dense films and bulk glasses of oxides and oxynitrides, this method's mean error, and its root-mean-square error in a change, were: density 1% low and 5% (45 cases); Young's modulus 18% low and 21% (29 cases); index 1% high and 3% (34 cases); dielectric constant κ 3% low and 37% (76 cases); Tauc gap 13% low and 23% (31 cases, and 1 with no value). Over amorphous materials of all sorts, they were 1% high and 2% for 50 bond lengths, and 1% high and 13% for 53 coordination numbers. No formation energy or thermal conductivity was compared.", "properties": {"density": {"bar": "met", "least_change_taken_as_resolved": "12%"}, "Young's modulus": {"bar": "missed, with an error in a change of 21% (23% among films), against a bar of 11% and 64% for predicting no change", "least_change_taken_as_resolved": "26%"}, "refractive index": {"bar": "missed, with an error in a change of 4.1% among films, against a bar of 3.5% and 19% for predicting no change", "least_change_taken_as_resolved": "7%"}, "dielectric constant κ": {"bar": "missed, with an error in a change of 37% (45% among films), against a bar of 15% and 90% for predicting no change", "least_change_taken_as_resolved": "57%"}, "Tauc gap": {"bar": "missed, with an error in a change of 23%, against a bar of 9% and 39% for predicting no change", "least_change_taken_as_resolved": "26%"}, "mean bond length": {"bar": "missed, with an error in a change of 2.7% among films, against a bar of 2% and 22% for predicting no change", "least_change_taken_as_resolved": "4%"}, "mean coordination number": {"bar": "missed, with an error in a change of 13% (15% among films), against a bar of 10% and 69% for predicting no change", "least_change_taken_as_resolved": "17%"}}}, "atoms_in_the_cell": {"Hf": 16, "La": 8, "O": 66, "Si": 4, "Ti": 7}, "density_g_per_cm3": 6.75, "youngs_modulus_gpa": 119.432, "mean_coordination": 6.171, "mean_bond_length_angstrom": 2.148, "formation_energy_ev_per_atom": -3.592, "bulk_modulus_gpa": 102.832, "shear_modulus_gpa": 45.709, "failures": [], "structure_from_the_learned_potential": {"cubic_cell_side_angstrom": 11.04, "positions_angstrom": {"Hf": [[9.674, 2.401, 3.31], [2.212, 7.439, 2.524], [9.24, 7.096, 1.364], [8.183, 9.108, 7.032], [10.611, 7.39, 4.594], [5.055, 9.78, 0.912], [7.664, 3.245, 8.933], [4.697, 4.439, 9.612], [4.269, 4.014, 3.42], [1.421, 2.167, 5.127], [7.619, 8.627, 3.585], [0.44, 4.711, 2.073], [5.495, 6.683, 2.26], [8.307, 10.986, 1.565], [1.935, 0.405, 7.97], [0.927, 10.899, 2.471]], "La": [[7.542, 5.315, 5.072], [3.075, 7.633, 10.018], [7.314, 3.852, 1.099], [5.825, 0.3, 9.019], [6.757, 1.39, 4.861], [3.199, 6.354, 6.041], [6.779, 7.257, 9.589], [10.806, 1.802, 10.562]], "O": [[6.329, 8.575, 1.942], [3.776, 10.553, 7.722], [5.806, 2.623, 9.546], [2.083, 1.583, 9.579], [9.382, 10.731, 10.706], [7.947, 1.843, 2.281], [10.785, 4.422, 8.823], [1.964, 6.031, 1.066], [1.408, 9.755, 8.978], [2.629, 5.061, 10.01], [6.772, 4.9, 9.745], [8.755, 3.613, 7.301], [8.411, 3.011, 4.682], [8.747, 2.929, 10.502], [1.007, 3.813, 0.329], [7.438, 10.633, 3.468], [3.967, 10.517, 2.411], [8.959, 8.084, 10.611], [10.841, 1.12, 8.304], [2.655, 1.965, 6.796], [1.789, 1.038, 0.98], [9.906, 5.831, 5.728], [4.513, 5.128, 0.713], [3.957, 7.89, 1.423], [4.083, 8.502, 5.547], [4.729, 6.413, 9.085], [4.526, 0.273, 4.842], [5.53, 1.732, 6.92], [2.311, 0.942, 3.649], [2.366, 7.686, 7.677], [1.116, 0.085, 6.127], [8.972, 9.049, 2.041], [3.845, 6.096, 3.398], [6.15, 4.758, 2.922], [2.59, 3.994, 2.216], [9.855, 9.182, 8.392], [6.438, 10.025, 6.509], [10.88, 0.928, 4.201], [9.557, 4.02, 2.105], [1.286, 5.119, 6.68], [1.616, 7.154, 4.466], [7.56, 7.313, 7.291], [6.672, 10.928, 0.464], [4.77, 2.022, 3.012], [0.441, 3.419, 3.667], [6.301, 7.177, 4.119], [10.886, 2.782, 6.251], [10.275, 0.824, 1.785], [9.148, 0.185, 6.142], [0.621, 7.079, 9.444], [0.076, 9.47, 3.822], [5.501, 3.763, 5.194], [0.109, 8.611, 6.278], [8.955, 8.808, 5.165], [10.329, 5.722, 0.346], [0.067, 6.705, 2.611], [1.531, 9.146, 1.737], [3.01, 3.514, 4.922], [8.045, 1.327, 8.293], [5.058, 8.947, 10.135], [7.564, 9.602, 9.033], [7.393, 6.303, 1.09], [3.56, 2.995, 0.063], [4.24, 4.264, 7.654], [8.811, 6.868, 3.46], [4.093, 0.359, 10.821]], "Si": [[2.85, 4.503, 0.626], [2.95, 1.472, 10.959], [9.042, 9.474, 9.782], [3.913, 0.699, 3.398]], "Ti": [[4.286, 2.944, 6.467], [0.727, 8.365, 8.056], [4.603, 9.989, 6.167], [0.569, 5.357, 10.082], [9.521, 1.668, 7.223], [10.726, 4.552, 6.901], [10.691, 10.332, 5.361]]}}, "structure_relaxed_by_dft": {"cubic_cell_side_angstrom": 11.041, "positions_angstrom": {"Hf": [[9.648, 2.399, 3.293], [2.228, 7.438, 2.543], [9.269, 7.072, 1.345], [8.183, 9.094, 7.028], [10.632, 7.384, 4.592], [5.057, 9.773, 0.889], [7.63, 3.242, 8.902], [4.68, 4.415, 9.643], [4.259, 4.09, 3.473], [1.387, 2.163, 5.126], [7.664, 8.602, 3.54], [0.447, 4.709, 2.091], [5.514, 6.691, 2.229], [8.325, 10.975, 1.524], [1.938, 0.408, 7.96], [0.928, 10.916, 2.477]], "La": [[7.526, 5.314, 5.094], [3.082, 7.628, 9.992], [7.324, 3.841, 1.101], [5.832, 0.286, 9.015], [6.825, 1.232, 4.913], [3.251, 6.272, 6.057], [6.769, 7.239, 9.58], [10.807, 1.812, 10.563]], "O": [[6.342, 8.584, 1.921], [3.791, 10.582, 7.723], [5.767, 2.607, 9.505], [2.078, 1.582, 9.575], [9.414, 10.704, 10.686], [7.944, 1.83, 2.243], [10.794, 4.354, 8.842], [1.978, 6.027, 1.088], [1.411, 9.746, 8.954], [2.618, 5.056, 10.036], [6.759, 4.876, 9.763], [8.72, 3.684, 7.294], [8.365, 2.962, 4.685], [8.723, 2.897, 10.467], [1.023, 3.801, 0.352], [7.494, 10.609, 3.44], [4.056, 10.635, 2.366], [8.98, 8.043, 10.585], [10.82, 1.119, 8.297], [2.644, 1.954, 6.778], [1.793, 1.035, 0.987], [9.901, 5.855, 5.744], [4.516, 5.136, 0.718], [3.972, 7.915, 1.396], [4.223, 8.371, 5.642], [4.726, 6.378, 9.051], [4.535, 0.133, 4.862], [5.55, 1.899, 6.784], [2.324, 0.92, 3.689], [2.382, 7.685, 7.667], [1.096, 0.1, 6.128], [8.986, 9.034, 1.988], [3.838, 6.151, 3.37], [6.145, 4.726, 2.922], [2.597, 4.002, 2.253], [9.857, 9.152, 8.362], [6.459, 10.098, 6.555], [10.865, 0.921, 4.186], [9.539, 4.045, 2.125], [1.264, 5.117, 6.683], [1.64, 7.17, 4.483], [7.512, 7.311, 7.27], [6.69, 10.9, 0.419], [4.805, 2.071, 3.252], [0.423, 3.399, 3.663], [6.342, 7.162, 4.066], [10.854, 2.802, 6.251], [10.271, 0.831, 1.772], [9.138, 0.181, 6.13], [0.62, 7.048, 9.413], [0.065, 9.465, 3.81], [5.24, 4.328, 5.358], [0.13, 8.62, 6.258], [8.961, 8.803, 5.162], [10.367, 5.702, 0.348], [0.104, 6.705, 2.616], [1.585, 9.182, 1.775], [2.946, 3.514, 4.92], [8.009, 1.341, 8.224], [5.067, 8.936, 10.099], [7.578, 9.588, 9.025], [7.401, 6.31, 1.094], [3.566, 2.984, 0.097], [4.015, 4.197, 7.775], [8.857, 6.873, 3.441], [4.093, 0.346, 10.785]], "Si": [[2.842, 4.502, 0.656], [2.949, 1.461, 10.957], [9.059, 9.443, 9.764], [3.934, 0.71, 3.467]], "Ti": [[4.205, 3.039, 6.46], [0.745, 8.346, 8.032], [4.63, 9.916, 6.211], [0.585, 5.329, 10.066], [9.521, 1.677, 7.201], [10.701, 4.568, 6.921], [10.687, 10.325, 5.35]]}}, "run_times": ["melt and quench on the learned potential PET-MAD-S 1.6 (with VASP's single points, to correct its pressure), 6 runs (98 to 101 atoms): 4,078 to 7,613 s each on 4 vCPUs (Intel Xeon).", "r²SCAN+rVV10 relaxation in VASP, 6 runs (98 to 101 atoms): 427 to 2,253 s each on 16 vCPUs (AMD EPYC, Intel Xeon).", "r²SCAN response to a field in VASP, 4 runs (98 to 101 atoms): 2,271 to 4,184 s each on 16 vCPUs (AMD EPYC).", "r²SCAN+rVV10 force constants in VASP, 4 runs (98 to 101 atoms): 829 to 1,190 s each on 16 vCPUs (AMD EPYC, Intel Xeon).", "r²SCAN+rVV10 elastic constants in VASP, 5 runs (98 to 101 atoms): 1,221 to 2,006 s each on 16 vCPUs (AMD EPYC).", "HSE06 levels in VASP, 4 runs (98 to 101 atoms): 252 to 451 s each on 16 vCPUs (AMD EPYC, Intel Xeon).", "r²SCAN optical spectrum in VASP, 4 runs (98 to 101 atoms): 776 to 1,208 s each on 16 vCPUs (AMD EPYC, Intel Xeon).", "r²SCAN response to a field in VASP (again, by damped steps, as the Born charges had missed their sum rule) (101 atoms): 4,180 s on 16 vCPUs (AMD EPYC).", "r²SCAN+rVV10 elastic constants in VASP, with no result: 1,713 s on 16 vCPUs (AMD EPYC)."]}